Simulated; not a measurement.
{"material": "Sn(100) on HfSi₂(111) (C49 structure)", "family": "metal films on silicides and a germanide", "design": {"metal": "Sn(100)", "substrate": "HfSi2(111)"}, "interface": "Sn(100) on HfSi₂(111) (C49 structure)", "metal_structure": "β-tin", "model": "A clean film on a clean face, at 0 K. It is strained to a common cell with at least six of its atoms to a layer, and never to a smaller one or a multiple of that, even where the two lattices match, so it usually meets the face at many different sites. The work of adhesion is the work to part them, or twice the metal's surface energy if that is less. The contact angle follows from it by the Young–Dupré equation.", "method": "r²SCAN+rVV10 with PAW at 450 eV, in the DFT code. The learned potential PET-MAD searched for the face's reconstruction and the film's placing, and DFT relaxed the lowest that it found, with the ceramic's lower half held and the film's outer layers rigid. There is no dipole correction. Each material's crystal and surface energy, and an insulator's band edges, were calculated once beforehand, and aren't among this design's timed runs.", "check_against_measurements": {"summary": "No measurement of wetting was found for these crystals, so the values are unchecked. On insulating oxides and halides, the same method's changes were 0.73 J/m² off, against 0.84 for predicting none.", "properties": {}}, "work_of_adhesion_J_per_m2": 1.19, "work_to_part_J_per_m2": 1.34, "work_to_part_before_sides_relax_J_per_m2": 1.59, "work_to_part_by_PET_MAD_J_per_m2": 1.07, "given_back_as_sides_relax_J_per_m2": {"film": 0.18, "ceramic": 0.08}, "contact_angle_degrees": 0, "metal_surface_energy_J_per_m2": 0.59, "ceramic_surface_energy_mean_of_both_faces_J_per_m2": 1.94, "first_layer_above_highest_ceramic_atom_angstrom": 2.09, "first_layer_to_nearest_ceramic_atom": {"Sn–Si": {"least_angstrom": 2.7, "mean_angstrom": 2.85, "film_atoms": 12, "film_atoms_near_the_least": 10, "near_means_within_angstrom": 0.35}, "Sn–Hf": {"least_angstrom": 3.0, "mean_angstrom": 3.71, "film_atoms": 12, "film_atoms_near_the_least": 5, "near_means_within_angstrom": 0.35}}, "in_the_top_angstrom_of_a_cell_of_the_bare_face": "3 Si and 1 Hf", "area_angstrom2": 114.0, "film_principal_strains": [0.0405, -0.0132], "angle_as_laid_between_film_shortest_in_plane_bond_and_face_shortest_repeat_degrees": 23.8, "k_mesh": [3, 2, 1], "crystals": ["HfSi₂ is indexed in Cmcm, with a = 3.652 Å, b = 14.527 Å, c = 3.636 Å, as DFT relaxed it. It started from the Crystallography Open Database's entry 1538646, which PET-MAD relaxed first."], "structure_relaxed_by_PET_MAD": {"cell_angstrom": [[-8.38, -5.075, 0.0], [5.709, -10.151, 0.0], [0.0, 0.0, 31.456]], "elements": ["Si", "Si", "Si", "Hf", "Hf", "Hf", "Hf", "Hf", "Hf", "Si", "Si", "Si", "Si", "Si", "Si", "Si", "Si", "Si", "Si", "Si", "Si", "Hf", "Hf", "Hf", "Hf", "Hf", "Hf", "Si", "Si", "Si", "Si", "Si", "Si", "Si", "Si", "Si", "Si", "Si", "Si", "Hf", "Hf", "Hf", "Hf", "Hf", "Hf", "Si", "Si", "Si", "Si", "Si", "Si", "Si", "Si", "Si", "Si", "Si", "Si", "Hf", "Hf", "Hf", "Hf", "Hf", "Hf", "Si", "Si", "Si", "Si", "Si", "Si", "Si", "Si", "Si", "Sn", "Sn", "Sn", "Sn", "Sn", "Sn", "Sn", "Sn", "Sn", "Sn", "Sn", "Sn", "Sn", "Sn", "Sn", "Sn", "Sn", "Sn", "Sn", "Sn", "Sn", "Sn", "Sn", "Sn", "Sn", "Sn", "Sn", "Sn", "Sn", "Sn", "Sn", "Sn", "Sn", "Sn", "Sn", "Sn", "Sn", "Sn", "Sn", "Sn", "Sn", "Sn", "Sn", "Sn", "Sn", "Sn", "Sn", "Sn"], "positions_angstrom": [[-1.047, -5.669, 5.5], [-0.157, -0.594, 5.5], [-1.937, -10.744, 5.5], [-2.273, -8.102, 5.962], [-1.383, -3.026, 5.962], [-3.164, -13.177, 5.962], [1.42, -4.864, 6.672], [-6.069, -4.864, 6.672], [0.53, -9.94, 6.672], [1.228, -2.225, 6.435], [-0.553, -12.376, 6.435], [0.337, -7.3, 6.435], [-3.959, -6.479, 7.382], [2.64, -11.555, 7.382], [3.531, -6.479, 7.382], [-4.429, -9.022, 7.366], [-3.539, -3.947, 7.366], [3.06, -9.022, 7.366], [-0.208, -3.2, 8.247], [-1.988, -13.35, 8.247], [-1.098, -8.275, 8.247], [-1.446, -5.623, 8.323], [-0.556, -0.548, 8.323], [-2.336, -10.699, 8.323], [-6.022, -7.407, 9.064], [0.577, -12.482, 9.064], [1.467, -7.407, 9.064], [1.248, -4.766, 9.253], [-6.242, -4.766, 9.253], [0.358, -9.841, 9.253], [-3.964, -9.083, 9.964], [-3.073, -4.007, 9.964], [3.526, -9.083, 9.964], [-3.526, -6.544, 9.966], [3.073, -11.619, 9.966], [-4.416, -11.619, 9.966], [-7.805, -5.801, 10.744], [-1.202, -10.877, 10.739], [-0.306, -5.804, 10.743], [-1.466, -8.217, 10.927], [-0.579, -3.14, 10.924], [-2.36, -13.294, 10.93], [2.354, -4.979, 11.664], [-5.116, -4.97, 11.644], [1.472, -10.042, 11.657], [-6.338, -7.4, 11.756], [0.248, -12.474, 11.769], [1.1, -7.407, 11.816], [-3.075, -6.6, 12.473], [-2.192, -1.522, 12.491], [-3.987, -11.693, 12.494], [-3.54, -9.174, 12.478], [-2.65, -4.065, 12.515], [3.938, -9.162, 12.486], [0.559, -3.278, 13.503], [-1.244, -13.435, 13.559], [-0.559, -8.323, 13.659], [0.345, -0.649, 13.38], [-1.46, -10.802, 13.337], [-0.568, -5.69, 13.375], [-5.099, -7.58, 14.09], [1.47, -12.596, 14.121], [2.365, -7.576, 14.162], [1.972, -4.901, 14.504], [-5.418, -4.912, 14.384], [1.011, -9.94, 14.464], [-2.989, -9.189, 14.952], [-2.098, -4.071, 14.971], [4.509, -9.219, 14.926], [-2.542, -6.759, 14.899], [-1.646, -1.652, 14.952], [-3.373, -11.89, 14.925], [-7.473, -13.329, 16.922], [-3.56, -17.866, 17.608], [-4.919, -11.514, 17.114], [-1.252, -16.116, 16.395], [-10.175, -14.716, 17.334], [-6.872, -19.54, 16.833], [-5.103, -15.212, 17.222], [-8.254, -10.355, 16.564], [-2.32, -13.306, 17.216], [-5.339, -8.601, 16.955], [-7.955, -16.696, 16.92], [-10.989, -11.832, 17.634], [-7.29, -16.385, 20.023], [-9.804, -11.175, 20.23], [-4.326, -14.664, 20.148], [-7.237, -9.584, 20.135], [-1.594, -12.966, 20.14], [-4.574, -7.853, 19.958], [-7.818, -13.435, 20.042], [-5.161, -18.494, 20.121], [-5.162, -11.766, 20.136], [-2.07, -16.718, 20.091], [-10.882, -15.173, 20.179], [-7.8, -20.103, 20.1], [-7.217, -12.98, 23.023], [-4.362, -18.055, 23.023], [-4.424, -11.288, 23.023], [-1.569, -16.364, 23.023], [-10.01, -14.672, 23.023], [-7.155, -19.747, 23.023], [-5.091, -15.095, 23.023], [-7.946, -10.019, 23.023], [-2.298, -13.403, 23.023], [-5.152, -8.328, 23.023], [-7.884, -16.787, 23.023], [-10.739, -11.711, 23.023], [-7.186, -16.364, 25.956], [-10.04, -11.288, 25.956], [-4.393, -14.672, 25.956], [-7.247, -9.596, 25.956], [-1.6, -12.98, 25.956], [-4.454, -7.904, 25.956], [-7.915, -13.403, 25.956], [-5.06, -18.478, 25.956], [-5.122, -11.711, 25.956], [-2.267, -16.787, 25.956], [-10.708, -15.095, 25.956], [-7.854, -20.17, 25.956]]}, "structure_relaxed_by_DFT": {"cell_angstrom": [[-8.38, -5.075, 0.0], [5.709, -10.151, 0.0], [0.0, 0.0, 31.456]], "elements": ["Si", "Si", "Si", "Hf", "Hf", "Hf", "Hf", "Hf", "Hf", "Si", "Si", "Si", "Si", "Si", "Si", "Si", "Si", "Si", "Si", "Si", "Si", "Hf", "Hf", "Hf", "Hf", "Hf", "Hf", "Si", "Si", "Si", "Si", "Si", "Si", "Si", "Si", "Si", "Si", "Si", "Si", "Hf", "Hf", "Hf", "Hf", "Hf", "Hf", "Si", "Si", "Si", "Si", "Si", "Si", "Si", "Si", "Si", "Si", "Si", "Si", "Hf", "Hf", "Hf", "Hf", "Hf", "Hf", "Si", "Si", "Si", "Si", "Si", "Si", "Si", "Si", "Si", "Sn", "Sn", "Sn", "Sn", "Sn", "Sn", "Sn", "Sn", "Sn", "Sn", "Sn", "Sn", "Sn", "Sn", "Sn", "Sn", "Sn", "Sn", "Sn", "Sn", "Sn", "Sn", "Sn", "Sn", "Sn", "Sn", "Sn", "Sn", "Sn", "Sn", "Sn", "Sn", "Sn", "Sn", "Sn", "Sn", "Sn", "Sn", "Sn", "Sn", "Sn", "Sn", "Sn", "Sn", "Sn", "Sn", "Sn", "Sn"], "positions_angstrom": [[-1.047, -5.669, 5.5], [-0.157, -0.594, 5.5], [-1.937, -10.744, 5.5], [-2.273, -8.102, 5.962], [-1.383, -3.026, 5.962], [-3.164, -13.177, 5.962], [1.42, -4.864, 6.672], [-6.069, -4.864, 6.672], [0.53, -9.94, 6.672], [1.228, -2.225, 6.435], [-0.553, -12.376, 6.435], [0.337, -7.3, 6.435], [-3.959, -6.479, 7.382], [2.64, -11.555, 7.382], [3.531, -6.479, 7.382], [-4.429, -9.022, 7.366], [-3.539, -3.947, 7.366], [3.06, -9.022, 7.366], [-0.208, -3.2, 8.247], [-1.988, -13.35, 8.247], [-1.098, -8.275, 8.247], [-1.446, -5.623, 8.323], [-0.556, -0.548, 8.323], [-2.336, -10.699, 8.323], [-6.022, -7.407, 9.064], [0.577, -12.482, 9.064], [1.467, -7.407, 9.064], [1.248, -4.766, 9.253], [-6.242, -4.766, 9.253], [0.358, -9.841, 9.253], [-3.964, -9.083, 9.964], [-3.073, -4.007, 9.964], [3.526, -9.083, 9.964], [-3.526, -6.544, 9.966], [3.073, -11.619, 9.966], [-4.416, -11.619, 9.966], [-7.793, -5.79, 10.765], [-1.192, -10.873, 10.75], [-0.299, -5.792, 10.768], [-1.454, -8.22, 10.919], [-0.568, -3.135, 10.907], [-2.344, -13.291, 10.919], [2.345, -4.962, 11.664], [-5.123, -4.956, 11.646], [1.461, -10.02, 11.65], [-6.345, -7.382, 11.777], [0.258, -12.452, 11.788], [1.12, -7.376, 11.814], [-3.079, -6.605, 12.461], [-2.197, -1.516, 12.474], [-3.979, -11.687, 12.484], [-3.532, -9.189, 12.484], [-2.641, -4.072, 12.5], [3.94, -9.165, 12.481], [0.56, -3.254, 13.51], [-1.206, -13.42, 13.547], [-0.401, -8.326, 13.585], [0.353, -0.637, 13.41], [-1.428, -10.793, 13.376], [-0.557, -5.685, 13.427], [-5.088, -7.597, 14.11], [1.491, -12.602, 14.149], [2.386, -7.577, 14.165], [1.936, -4.884, 14.528], [-5.405, -4.915, 14.372], [1.089, -9.947, 14.464], [-3.003, -9.216, 14.982], [-2.102, -4.08, 14.985], [4.473, -9.241, 14.943], [-2.53, -6.78, 14.882], [-1.673, -1.65, 14.954], [-3.334, -11.929, 14.913], [-7.365, -13.262, 16.961], [-3.576, -17.848, 17.622], [-4.826, -11.476, 17.116], [-1.242, -16.139, 16.385], [-10.017, -14.638, 17.291], [-6.894, -19.56, 16.802], [-5.057, -15.168, 17.277], [-8.209, -10.301, 16.701], [-2.236, -13.301, 17.193], [-5.199, -8.582, 16.945], [-7.885, -16.69, 16.998], [-10.868, -11.777, 17.588], [-7.211, -16.345, 19.959], [-9.742, -11.137, 20.186], [-4.213, -14.631, 20.055], [-7.177, -9.551, 19.967], [-1.527, -12.869, 20.055], [-4.496, -7.839, 19.84], [-7.811, -13.43, 19.957], [-5.225, -18.535, 20.014], [-5.176, -11.779, 20.063], [-2.076, -16.736, 19.997], [-10.874, -15.132, 20.055], [-7.848, -20.103, 19.968], [-7.23, -12.987, 22.925], [-4.375, -18.063, 22.925], [-4.436, -11.296, 22.925], [-1.582, -16.371, 22.925], [-10.023, -14.679, 22.925], [-7.168, -19.755, 22.925], [-5.104, -15.102, 22.925], [-7.958, -10.027, 22.925], [-2.311, -13.41, 22.925], [-5.165, -8.335, 22.925], [-7.897, -16.794, 22.925], [-10.752, -11.718, 22.925], [-7.199, -16.371, 25.858], [-10.053, -11.296, 25.858], [-4.406, -14.679, 25.858], [-7.26, -9.604, 25.858], [-1.612, -12.987, 25.858], [-4.467, -7.912, 25.858], [-7.928, -13.41, 25.858], [-5.073, -18.486, 25.858], [-5.135, -11.718, 25.858], [-2.28, -16.794, 25.858], [-10.721, -15.102, 25.858], [-7.866, -20.178, 25.858]]}, "work_of_adhesion_is_capped": "The calculated work to part is larger than the metal's own work of cohesion, so the work of adhesion is the latter. The work to part is the interface's, and a margin of under about 0.1 J/m² doesn't settle which would break first.", "run_times": ["search of a film's placings with PET-MAD (120 atoms): 80 s on 16 vCPUs (AMD EPYC).", "r²SCAN+rVV10 relaxation of a slab, 5 runs (48 to 120 atoms): 50 to 598 s each on 16 vCPUs (AMD EPYC, Intel Xeon)."]}